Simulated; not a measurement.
{"formula": "Ti6CN", "space_group": "P-31c", "property": "phonon spectrum", "method": {"name": "harmonic phonons by finite displacements in r²SCAN", "program": "The DFT code for the forces and phonopy 4.13 for the interpolation, with our own scripts for the force constants and sums", "known_error": "In our tests on crystals that r²SCAN makes metals without moments, the entropy at 298 K was typically 2% from the measured one and at worst 13% too low (13 crystals), the highest optical frequency at Γ, without any longitudinal shift, typically 4% and at worst 14% (14), and the zone's boundary wasn't tested."}, "notes": ["The force constants are from frozen waves at 8 distinct wavevectors, on a superlattice that is at least 17 Å across.", "The electrons are smeared by 0.15 eV, which weakens any anomaly that comes from the Fermi surface.", "The sums over the modes are given whether or not the crystal survives to each temperature, and leave out anharmonicity, thermal expansion and the electrons' part.", "The k-points can move a metal's low modes far: in our tests a denser mesh raised one by half in one metal, and made a large imaginary one real in another.", "An instability that the Fermi surface causes between the calculated wavevectors could be missed, as could a weak one to a uniform strain.", "The Debye temperature is that of a Debye spectrum with the same mean frequency, and can lie far from the usual one, which rests on the sound waves.", "The dispersion's lines are in the reciprocal axes of the conventional cell, and run from Γ up to the wave that doubles the primitive cell. A point with * is interpolated, which is least sure for the lowest branches, and can make a real mode imaginary."], "values": {"has_imaginary_modes": false, "highest_frequency_cm-1": 607, "optical_frequencies_at_gamma_cm-1": [82, 82, 86, 86, 109, 109, 138, 138, 195, 195, 215, 215, 215, 215, 219, 222, 222, 223, 234, 239, 239, 240, 245, 245, 249, 260, 260, 265, 271, 311, 350, 354, 390, 546, 556, 562, 562, 570, 570, 570, 600, 603, 603, 606, 606], "frequencies_at_zone_boundary_cm-1": {"A": [59, 59, 59, 59, 93, 93, 93, 93, 133, 133, 177, 177, 177, 177, 206, 206, 206, 206, 231, 231, 231, 231, 233, 233, 251, 251, 256, 256, 256, 256, 268, 268, 324, 324, 381, 381, 550, 550, 566, 566, 566, 566, 587, 587, 604, 604, 604, 604], "M": [104, 126, 130, 136, 150, 151, 152, 174, 177, 178, 189, 192, 195, 204, 206, 206, 215, 215, 217, 219, 230, 236, 238, 239, 241, 250, 254, 259, 268, 271, 275, 277, 298, 299, 319, 332, 555, 557, 558, 561, 562, 566, 590, 591, 592, 592, 605, 607], "L": [121, 121, 133, 133, 146, 146, 169, 169, 174, 174, 182, 182, 201, 201, 208, 208, 216, 216, 222, 222, 232, 232, 239, 239, 250, 250, 255, 255, 264, 264, 276, 276, 300, 300, 326, 326, 557, 557, 558, 558, 564, 564, 590, 590, 591, 591, 605, 605]}, "dispersion_cm-1": {"(ζ, 0, 0)": {"ζ = 0": [0, 0, 0, 82, 82, 86, 86, 109, 109, 138, 138, 195, 195, 215, 215, 215, 215, 219, 222, 222, 223, 234, 239, 239, 240, 245, 245, 249, 260, 260, 265, 271, 311, 350, 354, 390, 546, 556, 563, 563, 570, 570, 570, 600, 603, 603, 606, 606], "ζ = 1/4*": [56, 77, 95, 122, 128, 131, 142, 149, 152, 157, 159, 187, 191, 196, 202, 208, 211, 211, 224, 225, 230, 231, 236, 238, 242, 246, 253, 258, 259, 261, 270, 272, 302, 336, 339, 368, 551, 558, 561, 561, 562, 568, 580, 597, 598, 600, 604, 606], "ζ = 1/2": [104, 126, 130, 136, 150, 151, 152, 174, 177, 178, 189, 192, 195, 204, 206, 206, 215, 215, 217, 219, 230, 236, 238, 239, 241, 250, 254, 259, 268, 271, 275, 277, 298, 299, 319, 332, 555, 557, 558, 561, 562, 566, 590, 591, 592, 592, 605, 607]}, "(ζ, ζ, 0)": {"ζ = 0": [0, 0, 0, 82, 82, 86, 86, 109, 109, 138, 138, 195, 195, 215, 215, 215, 215, 219, 222, 222, 223, 234, 239, 239, 240, 245, 245, 249, 260, 260, 265, 271, 311, 350, 354, 390, 546, 556, 563, 563, 570, 570, 570, 600, 603, 603, 606, 606], "ζ = 1/3": [125, 125, 129, 130, 152, 167, 167, 180, 180, 188, 188, 198, 199, 199, 209, 211, 211, 217, 221, 221, 227, 227, 239, 241, 243, 243, 262, 262, 269, 269, 271, 271, 303, 303, 308, 318, 555, 560, 560, 562, 562, 562, 593, 593, 596, 596, 598, 601], "ζ = 1/2": [104, 126, 130, 136, 150, 151, 152, 174, 177, 178, 189, 192, 195, 204, 206, 206, 215, 215, 217, 219, 230, 236, 238, 239, 241, 250, 254, 259, 268, 271, 275, 277, 298, 299, 319, 332, 555, 557, 558, 561, 562, 566, 590, 591, 592, 592, 605, 607]}, "(0, 0, ζ)": {"ζ = 0": [0, 0, 0, 82, 82, 86, 86, 109, 109, 138, 138, 195, 195, 215, 215, 215, 215, 219, 222, 222, 223, 234, 239, 239, 240, 245, 245, 249, 260, 260, 265, 271, 311, 350, 354, 390, 546, 556, 563, 563, 570, 570, 570, 600, 603, 603, 606, 606], "ζ = 1/4*": [31, 31, 69, 77, 77, 86, 86, 104, 104, 151, 151, 186, 195, 195, 204, 204, 214, 214, 226, 226, 231, 234, 236, 236, 248, 250, 250, 250, 259, 259, 266, 270, 314, 336, 369, 388, 548, 554, 564, 564, 569, 569, 576, 596, 604, 604, 606, 606], "ζ = 1/2": [59, 59, 59, 59, 93, 93, 93, 93, 133, 133, 177, 177, 177, 177, 206, 206, 206, 206, 231, 231, 231, 231, 233, 233, 251, 251, 256, 256, 256, 256, 268, 268, 324, 324, 381, 381, 550, 550, 566, 566, 566, 566, 587, 587, 604, 604, 604, 604]}}, "density_of_states": {"bin_width_cm-1": 40, "percent_of_modes": [0, 1, 5, 10, 13, 20, 18, 4, 4, 1, 0, 0, 0, 6, 15, 5]}, "mean_frequency_cm-1": 305, "mean_frequency_by_element_cm-1": {"Ti": 229, "C": 549, "N": 517}, "debye_temperature_of_the_mean_frequency_K": 585, "widest_gap_cm-1": 156, "branch_groups": [{"branches": 36, "range_cm-1": [0, 390], "kinetic_energy_percent": {"Ti": 96}}, {"branches": 12, "range_cm-1": [546, 607], "kinetic_energy_percent": {"C": 44, "N": 44, "Ti": 12}}], "zero_point_energy_meV_per_atom": 56.7, "vibrational_free_energy_meV_per_atom": {"50 K": 57, "100 K": 55, "200 K": 45, "298 K": 27, "600 K": -67, "1000 K": -248}, "vibrational_entropy_J_per_K_mol_atoms": {"50 K": 0.9, "100 K": 4.8, "200 K": 14.0, "298 K": 21.5, "600 K": 37.1, "1000 K": 49.4}, "isochoric_heat_capacity_J_per_K_mol_atoms": {"50 K": 2.6, "100 K": 9.3, "200 K": 17.0, "298 K": 20.4, "600 K": 23.6, "1000 K": 24.4}, "isochoric_specific_heat_at_298_K_J_per_g_K": 0.521, "mean_on_site_force_constant_N_per_m": {"Ti": 173, "C": 225, "N": 233}, "rms_displacement_along_one_axis_at_298_K_Å": {"Ti": 0.073, "C": 0.076, "N": 0.073}, "rms_displacement_along_one_axis_at_0_K_Å": {"Ti": 0.043, "C": 0.055, "N": 0.053}, "rms_displacement_by_axis_at_298_K_Å": {"Ti": {"c": 0.071, "perpendicular to c": 0.073}, "C": {"c": 0.068, "perpendicular to c": 0.08}, "N": {"c": 0.067, "perpendicular to c": 0.075}}}, "structure": {"cell": {"a": 5.178, "c": 9.72}, "sites": [["Ti", "12i", 0.0103, 0.3317, 0.1235], ["C", "2c", "1/3", "2/3", 0.25], ["N", "2b", 0, 0, 0]], "relaxed_in": "r²SCAN", "starting_structure": "a calculated one from the Alexandria database"}, "ground_state": {"method": "r²SCAN", "program": "dft", "energy_above_hull_meV_per_atom": 58, "magnetic_order": "none"}, "notes_on_the_results": {"notes": ["The zone's boundary is listed only where a wave doubles the cell. The softest mode there has 91% of its kinetic energy on Ti, and moves the atoms mostly perpendicular to c. N moves furthest."]}, "run_times": {"this_property": ["r²SCAN single point, 79 runs: from 34 s (16 atoms, 432 k-points) to 17 min (96 atoms, 72 k-points) on 16 vCPUs, summing to 7.0 h.", "phonopy, phonon spectrum and thermal properties from given force constants (16 atoms): 3 s on 4 vCPUs (AMD EPYC).", "phonopy, phonon density of states from given force constants (16 atoms): 2 s on 4 vCPUs (AMD EPYC).", "phonopy, phonon dispersion from given force constants (16 atoms): 1 s on 4 vCPUs (AMD EPYC).", "Together these used 112 vCPU-hours."]}}